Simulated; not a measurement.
{"formula": "Co5Ge3", "space_group": "C2/c", "property": "relaxed structure and formation energy", "method": {"name": "r²SCAN", "program": "dft", "known_error": "On magnetic metals in our tests, it missed measured formation enthalpies by 0.08 eV per atom and volumes by 2% on average. Its competing phases and elements may have used one too. Put on one zero, their energies agreed within 0.13 meV per atom in nine of ten, but about one magnetic run in fifty ended in another state."}, "notes": ["A learned potential took the relaxation's first steps, and DFT finished it. No distortion of lower symmetry was looked for, except any that an order of spins or orbitals brings, so the crystal may be unstable against one.", "The hull is built from a list of measured and predicted phases of these elements, in the same method. Most of those were relaxed by a learned potential and then loosely by DFT, which in a few left the potential's cell as it was.", "In our tests the cohesive energies of 22 transition metals missed by 0.4 eV per atom on average, and a compound carries its elements' errors in proportion.", "The states at the Fermi level are averaged over about 0.1 eV.", "A label such as Co1 counts that element's sites, in the structure's order.", "The formation energy is relative to ferromagnetic fcc Co (lower in r²SCAN than its usual form) and diamond Ge.", "r²SCAN puts the magnetic metals Cr, Fe and Co too low in energy beside many of their compounds, so one that has been made can seem unstable, most of all where that element is among its competing phases. In our tests, the formation energies of CoSb, Co₂P, Zr₂Co, HfCo₂, FeGe, FeSi and Cr₃Si lay about 0.1 to 0.2 eV per atom above measured ones, but those of Pt's alloys with Cr or Fe (CrPt₃, FePt, FePt₃ and Fe₃Pt) lay about as far below.", "r²SCAN can give a metal moments that are too large, or that the real one lacks, and can choose the wrong order."], "values": {"formation_energy_eV_per_atom": -0.001, "energy_above_hull_meV_per_atom": 77, "cohesive_energy_eV_per_atom": 4.41, "band_gap_eV": 0.0, "states_at_fermi_level_per_eV_per_atom": 0.36, "unenhanced_sommerfeld_coefficient_mJ_per_K2_per_mol_of_atoms": 0.84, "density_g_per_cm3": 8.76, "volume_Å3_per_atom": 12.14, "magnetic_order": "antiferromagnetic", "kind_of_order_is_decided_in_this_method": true, "net_moment_μB_per_formula_unit": 0.0, "dimensions_of_bonding": 3, "is_polar": false, "nearest_neighbours_Å": {"Co–Ge": 2.35, "Co–Co": 2.41}, "neighbours": {"Co1": "6 Co (2 at 2.46, 2 at 2.52 and 2 at 2.57 Å) and 6 Ge (2 at 2.48, 2 at 2.54 and 2 at 2.72 Å)", "Co2": "6 Co at 2.41 to 2.62 Å and 6 Ge at 2.43 to 2.86 Å", "Co3": "5 Ge at 2.35 to 2.51 Å and 6 Co at 2.52 to 2.62 Å", "Ge1": "10 Co at 2.37 to 2.70 Å", "Ge2": "9 Co at 2.35 to 2.86 Å"}, "shortest_distances_of_other_pairs_Å": {"Ge–Ge": 3.06}, "lowest_mixture_of_other_formulas": [{"formula": "CoGe", "space_group": "Pnma", "share_of_atoms": 0.75, "formation_energy_eV_per_atom": -0.104, "structure_is_by_analogy": true}, {"formula": "Co", "share_of_atoms": 0.25}], "energy_above_that_mixture_meV_per_atom": 77}, "structure": {"cell": {"a": 10.612, "b": 6.71, "c": 6.217, "beta": 118.66}, "sites": [["Co", "4c", 0.25, 0.25, 0], ["Co", "8f", 0.0759, 0.2453, 0.1553], ["Co", "8f", 0.1731, 0.4169, 0.5841], ["Ge", "4e", 0, 0.605, 0.25], ["Ge", "8f", 0.1506, 0.0684, 0.5568]], "relaxed_in": "r²SCAN", "before_relaxation": {"source": "a calculated one from the Open Quantum Materials Database", "space_group": "C2/c", "cell": {"a": 10.761, "b": 6.685, "c": 6.296, "beta": 120.84}, "sites": [["Co", "4c", 0.25, 0.25, 0], ["Co", "8f", 0.0779, 0.2454, 0.1554], ["Co", "8f", 0.1699, 0.4153, 0.5831], ["Ge", "4e", 0, 0.6147, 0.25], ["Ge", "8f", 0.1497, 0.0657, 0.5479]]}}, "notes_on_the_results": {"notes": ["Another structure of this formula, one built by analogy in space group Pbam, lies 16 meV per atom above the crystal."]}, "run_times": {"relaxation_and_ground_state": ["The learned potential PET-OMat, first guess at the structure, which DFT may not use (16 atoms): 9 s on 4 vCPUs (AMD EPYC).", "r²SCAN single point, 16 runs: from 22 s (16 atoms, 48 k-points, spin-polarised) to 4.4 min (32 atoms, 126 k-points, spin-polarised, light settings) on 4 vCPUs, summing to 30 min.", "r²SCAN single point, 2 runs (32 atoms, 126 k-points, spin-polarised, light settings): 4 s each on one H100 GPU.", "r²SCAN single point, 4 runs (spin-polarised): from 34 s (16 atoms, 480 k-points) to 2.1 min (32 atoms, 240 k-points) on 16 vCPUs (AMD EPYC), summing to 4.8 min.", "r²SCAN relaxation, 2 runs (16 atoms, spin-polarised): 43 s (192 k-points, 10 steps) and 56 s (480 k-points, 6 steps) on 16 vCPUs (AMD EPYC).", "r²SCAN relaxation, 3 runs (32 atoms, 96 k-points, spin-polarised, 8 steps): 6 s each on one H100 GPU, summing to 18 s.", "r²SCAN relaxation (16 atoms, 192 k-points, spin-polarised, 9 steps): 6.2 min on 4 vCPUs (Intel Xeon Platinum 8375C).", "r²SCAN single point, 2 runs (16 atoms, 252 k-points, spin-polarised, light settings): 4.7 to 6.4 min each on 4 vCPUs.", "r²SCAN single point, 8 runs (16 atoms, 252 k-points, spin-polarised, light settings): 76 s to 3.7 min each on one H100 GPU, summing to 23 min.", "r²SCAN single point, 3 runs (spin-polarised, light settings): from 1.8 min (16 atoms, 252 k-points) to 5.4 min (32 atoms, 126 k-points) on 32 vCPUs (AMD EPYC), summing to 11 min.", "r²SCAN single point (32 atoms, 147 k-points, spin-polarised, light settings): 4.2 min on 16 vCPUs (AMD EPYC).", "r²SCAN single point, with its SCF unconverged, 6 runs (spin-polarised, light settings): from 9.3 min (16 atoms, 252 k-points) to 99 min (32 atoms, 126 k-points) on 4 vCPUs (Intel Xeon), summing to 3.0 h.", "r²SCAN single point, with its SCF unconverged (16 atoms, 252 k-points, spin-polarised, light settings): 9.1 min on 16 vCPUs (Intel Xeon 6975P-C).", "r²SCAN single point with band energies (32 atoms, 240 k-points, bands at 200 k-points, spin-polarised): 2.2 min on 16 vCPUs (AMD EPYC).", "Together these used 27 vCPU-hours and 23 min of an H100."]}}